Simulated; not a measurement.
{"formula": "Pb(PF6)2", "space_group": "P-4m2", "property": "one free layer's structure and bands, and the energy to peel it off the crystal", "method": {"name": "r²SCAN+rVV10, with HSE06 for the gap that is marked so", "program": "dft", "known_error": "In our tests its exfoliation energies lay within the wide scatter of measurements for three crystals and 35% under the one measurement for a fourth, the gaps of 11 monolayers were on average a fifth narrower than tunnelling spectra give on a substrate (which itself narrows them), and the ionisation energies of three dichalcogenides were within 0.15 eV of the usual values on a substrate, so that with the narrow gaps their affinities came out 0.4 to 0.6 eV too large, while wide-gap BN's ionisation energy was 1.5 eV too small. Those tests were all without HSE06."}, "notes": ["The layer's other figures leave out spin–orbit coupling.", "The shortest contact between the crystal's layers is F–F.", "The layer was relaxed with about 14 Å of vacuum between its images, keeping its symmetry, and wasn't tested for distortions or unstable vibrations. Its cell is converged to about 0.3% by its stress, with any steps made between relaxations in fixed cells.", "The space group and the ground state are the bulk crystal's, as are the sizes of the errors in the later notes, though their warnings about the method hold for the layer too.", "The remaining notes are on the crystal's structure and ground state.", "Without spin–orbit coupling, the gap in r²SCAN+rVV10 of a halide of Tl or Pb is typically about 10% too narrow.", "With spin–orbit coupling a gap in r²SCAN+rVV10 is usually too narrow, so it needn't be nearer the real one than the gap without."], "caution": "Some of these results are doubtful; see the notes after them.", "structure": {"free_layer": {"layer_group_in_its_standard_setting": "p-4m2", "cell": {"a": 5.338, "b": 5.338, "gamma": 90.0}, "columns": ["element", "x", "y", "height_Å"], "atoms": [["Pb", 0.0, 0.0, 0.0], ["P", 0.5, 0.0, -1.988], ["P", 0.0, 0.5, 1.988], ["F", 0.5, 0.0, -3.54], ["F", 0.2847, 0.2128, -1.89], ["F", 0.2847, 0.7872, -1.89], ["F", 0.7153, 0.2128, -1.89], ["F", 0.7153, 0.7872, -1.89], ["F", 0.5, 0.0, -0.279], ["F", 0.0, 0.5, 0.279], ["F", 0.2128, 0.2847, 1.89], ["F", 0.2128, 0.7153, 1.89], ["F", 0.7872, 0.2847, 1.89], ["F", 0.7872, 0.7153, 1.89], ["F", 0.0, 0.5, 3.54]], "relaxed_in": "r²SCAN+rVV10"}, "bulk_crystal": {"cell": {"a": 5.4, "c": 7.199}, "sites": [["Pb", "1a", 0, 0, 0], ["P", "2g", 0, 0.5, 0.2695], ["F", "2g", 0, 0.5, 0.0336], ["F", "2g", 0, 0.5, 0.4855], ["F", "8l", 0.2105, 0.287, 0.2571]], "relaxed_in": "r²SCAN+rVV10", "starting_structure": "a calculated one, made by putting other elements into a structure from the Materials Project or the Crystallography Open Database and relaxing it with the learned potential PET-OMat"}}, "values": {"exfoliation_energy_meV_per_Å2": 9.4, "exfoliation_energy_meV_per_atom": 18, "layer_band_gap_eV": 7.14, "layer_gap_is_direct": false, "layer_least_direct_gap_eV": 7.27, "layer_valence_top_at": "M", "layer_conduction_bottom_at": "X", "layer_band_gap_hse06_eV": 8.1, "layer_band_gap_with_spin_orbit_eV": 5.85, "layer_ionisation_energy_eV": 10.51, "layer_electron_affinity_eV": 3.38, "layer_magnetic_order": "none", "layer_thickness_between_outermost_nuclei_Å": 7.08, "layer_strain_when_freed_percent": -1.1, "layer_spacing_in_the_crystal_Å": 7.2, "shortest_contact_between_layers_Å": 2.88}, "ground_state": {"method": "r²SCAN+rVV10", "program": "dft", "energy_above_hull_meV_per_atom": 30, "magnetic_order": "none"}, "notes_on_the_results": {"notes": ["Where the edges lie is less sure than the gap, since other valleys may come close.", "In HSE06, by the DFT code, at the same positions and without spin–orbit coupling, the layer's gap is 8.10 eV, indirect by 0.13 eV. The crystal's gap in HSE06 is 8.10 eV.", "In the DFT code's r²SCAN+rVV10, the layer's gap is 5.85 eV with spin–orbit coupling and 7.14 eV without."]}, "run_times": {"this_property": ["r²SCAN+rVV10 single point, 5 runs (15 atoms): from 7 s (25 k-points, cell with vacuum) to 24 s (100 k-points) on 4 vCPUs, summing to 80 s.", "r²SCAN+rVV10 relaxation in a fixed cell, 3 runs (15 atoms, 25 k-points, cell with vacuum): from 4 s (4 steps) to 13 s (6 steps) on 16 vCPUs, summing to 24 s.", "r²SCAN+rVV10 single point with band energies, 4 runs (15 atoms): from 6 s (18 k-points, bands at 22 k-points) to 18 s (18 k-points, bands at 40 k-points) on 16 vCPUs, summing to 43 s.", "r²SCAN+rVV10 single point with band energies, 2 runs (15 atoms, bands at 8 k-points): 10 s (25 k-points, cell with vacuum) and 26 s (18 k-points) on 4 vCPUs.", "HSE06 single point with band energies (15 atoms, 16 k-points, bands at 2 k-points, cell with vacuum): 41 s on 16 vCPUs (Intel Xeon).", "HSE06 single point (15 atoms, 32 k-points): 6 s on 16 vCPUs (AMD EPYC).", "r²SCAN+rVV10+SOC single point with band energies, 2 runs (15 atoms, 16 k-points, cell with vacuum): 16 s (bands at 11 k-points) and 27 s (with a search for the band edges over many further k-points) on 16 vCPUs.", "Together these used 50 vCPU-minutes."]}}